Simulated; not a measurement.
{"material": "amorphous SiO₂ on SiGe", "family": "amorphous insulators on silicon, germanium and other cubic channels", "design": {"channel": "SiGe", "host": "Si", "guest": null, "share": 0.4, "nitrogen": 0}, "what": "one periodic stack of amorphous SiO₂ and SiGe(001), with two interfaces", "formula": "Ge44O106Si89", "method": "A stack is periodic, with two abrupt interfaces on SiGe(001), and has no native oxide, interlayer, hydrogen or fixed charge. The insulator has just enough extra anions to take the electrons of the faces' cut bonds. The channel is an unstrained, ordered cell of eight atoms, and not a random alloy. The insulator was melted and quenched between the faces by the learned potential PET-MAD, with every mass set to 25 u, under restraints that keep the channel whole, its back bonds free of anions, the anions apart and the film unpolarised. Then r²SCAN relaxed it for up to about eight steps at one k-point, with the channel's inner planes held, and lined up the two sides by the potentials at their atoms. The insulator's edges are medians over 6 cells of the glass alone, which PET-MAD quenched and r²SCAN relaxed. They are from PBE0 with 1/ε∞ of exact exchange, in one snapshot of PET-MAD's zero-point and 300 K vibrations. The channel's edges are HSE06's at r²SCAN's lattice, with the valence edge raised as spin–orbit coupling raises r²SCAN's. The code is our DFT code, but for the channel's lattice and spin–orbit shift and the glass's ε∞, which are VASP's.", "check_against_measurements": {"summary": "This method failed its check, against internal photoemission from one group on 12 channels and photoemission from seven groups on silicon. Between channels, a change in the insulator's conduction edge over the channel's valence edge was 0.68 eV off (root mean square), where 0.5 was allowed and predicting no change gives 0.70. A change of insulator was 0.69 eV off for electrons, against 0.64, and 0.87 for holes, against 0.92. Without silica, both were about twice as far off as predicting no change. Against internal photoemission, the conduction edges of insulators other than silica lay 0.5 eV too low on silicon, on average, and 0.5 eV too high on germanium. Barriers for holes were 0.7 eV too high on average, and Al₂O₃'s and HfO₂'s on silicon 0.9 to 2.3 eV too high. Nine of the alloy channels weren't compared, SiGe among them. The channel's gap, which the barrier for electrons subtracts, is unchecked, as are the density, the permittivity and the bonds.", "properties": {}}, "caveats": ["The potential feels no long-range field, and it sets where the ions near the interface end up, and so the interface's dipole. Melting eight pairs again in r²SCAN moved their mean barriers by up to 0.7 eV, and the standard errors leave that out.", "A stack has a gap if r²SCAN gives it over 0.3 eV at its one k-point. The others are averaged in, and the mean is unsound if they are the majority.", "By our own rule, a cell is partly crystallised if its cations' strongest Bragg peak is over half a perfect crystal's. Glassy ones have 0.15 to 0.4 of it, and some lie between.", "The hybrid's gaps of these glasses can miss those of real films by about 2 eV either way. Silica's is 9.9 eV against a measured 8.9 (Afanas'ev and Stesmans, 2000)."], "this_stack": {"electron_barrier_ev": 3.668, "hole_barrier_ev": 5.281, "r2scan_gap_at_one_k_point_ev": 1.279}, "mean_of_all_stacks": {"electron_barrier_ev": 3.876, "hole_barrier_ev": 5.073, "percent_with_a_gap": 80.0}, "partly_crystallised": false, "strongest_bragg_peak_of_the_cations": 0.176, "mean_atom_of_the_channel_faces": {"bonds_to_insulator_anions": 2.0, "bonds_to_insulator_cations": 0.0, "bonds_along_the_face": 0.0, "share_with_under_four_bonds": 0.062}, "largest_force_left_ev_angstrom": 0.071, "quench_ps": 13.8, "structure_from_learned_potential": {"lattice_angstrom": [[11.106, 0.0, 0.0], [0.0, 11.106, 0.0], [0.0, 0.0, 32.278]], "sites_fractional": [["Si", 0.9993, 0.9875, 0.4289], ["Ge", 0.2272, 0.2043, 0.4256], ["Si", 0.0333, 0.5143, 0.432], ["Ge", 0.2359, 0.7374, 0.4292], ["Si", 0.5428, 0.0207, 0.4352], ["Ge", 0.7463, 0.2361, 0.432], ["Si", 0.5071, 0.5062, 0.432], ["Ge", 0.7804, 0.7664, 0.4282], ["Si", 0.1268, 0.3692, 0.3882], ["Ge", 0.3923, 0.1126, 0.3886], ["Si", 0.1212, 0.8711, 0.3849], ["Ge", 0.3861, 0.628, 0.3876], ["Si", 0.624, 0.3751, 0.3898], ["Ge", 0.8853, 0.1233, 0.3872], ["Si", 0.6286, 0.8771, 0.3885], ["Ge", 0.8874, 0.6136, 0.3881], ["Si", 0.0032, 0.2521, 0.3443], ["Ge", 0.2521, 0.9977, 0.3449], ["Si", 0.0011, 0.7449, 0.3436], ["Ge", 0.2504, 0.4999, 0.3455], ["Si", 0.504, 0.2502, 0.3456], ["Ge", 0.7496, 0.0035, 0.3446], ["Si", 0.5061, 0.7548, 0.3449], ["Ge", 0.7478, 0.4985, 0.3458], ["Si", 0.1223, 0.125, 0.3011], ["Ge", 0.3778, 0.375, 0.3011], ["Si", 0.1223, 0.625, 0.3011], ["Ge", 0.3778, 0.875, 0.3011], ["Si", 0.6223, 0.125, 0.3011], ["Ge", 0.8778, 0.375, 0.3011], ["Si", 0.6223, 0.625, 0.3011], ["Ge", 0.8778, 0.875, 0.3011], ["Si", 0.0027, 0.0, 0.2581], ["Ge", 0.2472, 0.25, 0.2581], ["Si", 0.0027, 0.5, 0.2581], ["Ge", 0.2472, 0.75, 0.2581], ["Si", 0.5027, 0.0, 0.2581], ["Ge", 0.7472, 0.25, 0.2581], ["Si", 0.5027, 0.5, 0.2581], ["Ge", 0.7472, 0.75, 0.2581], ["Si", 0.1223, 0.375, 0.215], ["Ge", 0.3778, 0.125, 0.215], ["Si", 0.1223, 0.875, 0.215], ["Ge", 0.3778, 0.625, 0.215], ["Si", 0.6223, 0.375, 0.215], ["Ge", 0.8778, 0.125, 0.215], ["Si", 0.6223, 0.875, 0.215], ["Ge", 0.8778, 0.625, 0.215], ["Si", 0.0027, 0.25, 0.172], ["Ge", 0.2472, 0.0, 0.172], ["Si", 0.0027, 0.75, 0.172], ["Ge", 0.2472, 0.5, 0.172], ["Si", 0.5027, 0.25, 0.172], ["Ge", 0.7472, 0.0, 0.172], ["Si", 0.5027, 0.75, 0.172], ["Ge", 0.7472, 0.5, 0.172], ["Si", 0.1223, 0.125, 0.129], ["Ge", 0.3778, 0.375, 0.129], ["Si", 0.1223, 0.625, 0.129], ["Ge", 0.3778, 0.875, 0.129], ["Si", 0.6223, 0.125, 0.129], ["Ge", 0.8778, 0.375, 0.129], ["Si", 0.6223, 0.625, 0.129], ["Ge", 0.8778, 0.875, 0.129], ["Si", 0.0023, 0.0035, 0.0874], ["Ge", 0.2496, 0.2432, 0.0853], ["Si", 0.0095, 0.494, 0.0885], ["Ge", 0.2404, 0.7587, 0.0838], ["Si", 0.5011, 0.0033, 0.0857], ["Ge", 0.739, 0.2579, 0.0878], ["Si", 0.5028, 0.506, 0.0852], ["Ge", 0.7532, 0.7448, 0.0845], ["Si", 0.1175, 0.3636, 0.045], ["Ge", 0.3791, 0.1276, 0.0393], ["Si", 0.1158, 0.8954, 0.039], ["Ge", 0.3869, 0.6431, 0.0438], ["Si", 0.6215, 0.3818, 0.0413], ["Ge", 0.8782, 0.1351, 0.0508], ["Si", 0.6272, 0.8804, 0.0451], ["Ge", 0.9046, 0.6254, 0.0452], ["Si", 0.9738, 0.2594, 0.0025], ["Ge", 0.2548, 0.0009, 0.9889], ["Si", 0.0039, 0.7645, 0.997], ["Ge", 0.2623, 0.4895, 0.0132], ["Si", 0.5275, 0.2324, 0.9993], ["Ge", 0.7443, 0.0255, 0.0063], ["Si", 0.4803, 0.8016, 0.0015], ["Ge", 0.7862, 0.4829, 0.0055], ["O", 0.239, 0.2456, 0.9441], ["O", 0.2166, 0.2833, 0.5759], ["Si", 0.5858, 0.4651, 0.6669], ["Si", 0.6403, 0.6607, 0.5036], ["Si", 0.7123, 0.5593, 0.5907], ["O", 0.9764, 0.7349, 0.6081], ["O", 0.8275, 0.8507, 0.6568], ["Si", 0.5956, 0.0411, 0.5954], ["O", 0.8603, 0.3573, 0.7564], ["Si", 0.1825, 0.5424, 0.6259], ["Si", 0.4856, 0.7378, 0.9174], ["O", 0.166, 0.3709, 0.7411], ["O", 0.9695, 0.9999, 0.4786], ["O", 0.9748, 0.4569, 0.4734], ["Si", 0.8323, 0.6558, 0.7844], ["O", 0.8806, 0.773, 0.9684], ["O", 0.0639, 0.9229, 0.7369], ["O", 0.3368, 0.1653, 0.8757], ["O", 0.1259, 0.7089, 0.8132], ["Si", 0.1092, 0.8298, 0.8401], ["O", 0.7214, 0.0178, 0.7031], ["Si", 0.8056, 0.2729, 0.7923], ["Si", 0.0309, 0.0943, 0.5096], ["O", 0.2087, 0.5297, 0.9637], ["O", 0.2184, 0.0248, 0.9342], ["O", 0.4861, 0.2494, 0.9503], ["Si", 0.2411, 0.4071, 0.7832], ["O", 0.8805, 0.3622, 0.9872], ["O", 0.2994, 0.4949, 0.5995], ["O", 0.5286, 0.9661, 0.5595], ["O", 0.9652, 0.2974, 0.6293], ["O", 0.4783, 0.1357, 0.8102], ["O", 0.0185, 0.9193, 0.8169], ["O", 0.5749, 0.7241, 0.879], ["O", 0.1071, 0.1896, 0.8758], ["O", 0.3111, 0.0556, 0.5837], ["O", 0.6064, 0.4974, 0.6181], ["O", 0.3351, 0.5142, 0.7712], ["O", 0.3805, 0.6901, 0.8264], ["O", 0.5019, 0.3293, 0.8537], ["O", 0.5841, 0.5787, 0.4663], ["Si", 0.4916, 0.0006, 0.7927], ["O", 0.8013, 0.0242, 0.9548], ["Si", 0.8443, 0.7934, 0.611], ["O", 0.738, 0.6967, 0.6049], ["O", 0.5315, 0.1572, 0.616], ["O", 0.1939, 0.6869, 0.628], ["Si", 0.296, 0.5486, 0.9239], ["O", 0.9457, 0.0377, 0.89], ["O", 0.1154, 0.1183, 0.6168], ["Si", 0.9949, 0.158, 0.6409], ["O", 0.935, 0.3628, 0.5476], ["O", 0.3064, 0.2967, 0.8063], ["Si", 0.5129, 0.7247, 0.706], ["O", 0.8929, 0.8762, 0.4241], ["O", 0.9327, 0.5767, 0.8092], ["O", 0.7962, 0.7042, 0.8941], ["O", 0.2052, 0.6233, 0.8948], ["Si", 0.4616, 0.2032, 0.6571], ["O", 0.8379, 0.897, 0.5757], ["O", 0.9982, 0.1583, 0.9663], ["O", 0.3647, 0.8812, 0.9891], ["O", 0.4192, 0.6182, 0.9344], ["O", 0.3456, 0.419, 0.9088], ["Si", 0.1046, 0.9834, 0.6938], ["O", 0.4062, 0.4273, 0.4557], ["O", 0.8826, 0.0783, 0.626], ["O", 0.1608, 0.0453, 0.5233], ["Si", 0.3694, 0.8237, 0.8476], ["O", 0.3216, 0.2207, 0.6442], ["O", 0.3342, 0.879, 0.5283], ["Si", 0.3838, 0.9745, 0.7071], ["O", 0.5412, 0.5167, 0.8056], ["O", 0.4978, 0.9538, 0.4768], ["Si", 0.9338, 0.3364, 0.4986], ["Si", 0.849, 0.6581, 0.9371], ["O", 0.287, 0.2377, 0.4759], ["Si", 0.4785, 0.8883, 0.5214], ["Si", 0.0734, 0.5852, 0.7962], ["Si", 0.8278, 0.4569, 0.7212], ["O", 0.7162, 0.3512, 0.8202], ["O", 0.83, 0.4822, 0.6028], ["O", 0.6244, 0.9466, 0.6328], ["Si", 0.7005, 0.9031, 0.6731], ["O", 0.7211, 0.1808, 0.7667], ["O", 0.465, 0.0897, 0.6902], ["Si", 0.0972, 0.4757, 0.7136], ["O", 0.8947, 0.7757, 0.7667], ["Si", 0.3378, 0.363, 0.4932], ["Si", 0.8453, 0.0421, 0.5791], ["Si", 0.962, 0.172, 0.8669], ["Si", 0.7307, 0.0432, 0.7521], ["O", 0.1272, 0.0832, 0.4325], ["Si", 0.2906, 0.4011, 0.5617], ["O", 0.8751, 0.2328, 0.9037], ["O", 0.6242, 0.9718, 0.7752], ["O", 0.715, 0.4359, 0.69], ["O", 0.8032, 0.2951, 0.48], ["O", 0.0328, 0.231, 0.4913], ["Si", 0.2392, 0.9616, 0.5536], ["O", 0.0582, 0.7976, 0.8857], ["O", 0.0275, 0.1094, 0.6876], ["O", 0.5389, 0.7555, 0.5202], ["O", 0.5113, 0.3365, 0.6715], ["O", 0.6631, 0.511, 0.8728], ["O", 0.1801, 0.4943, 0.6731], ["O", 0.3933, 0.9765, 0.757], ["O", 0.0666, 0.4931, 0.6006], ["Si", 0.2191, 0.1491, 0.906], ["O", 0.7507, 0.7337, 0.4821], ["O", 0.7574, 0.5645, 0.959], ["O", 0.131, 0.6176, 0.4423], ["Si", 0.8971, 0.1086, 0.9318], ["O", 0.3719, 0.3851, 0.9929], ["O", 0.6312, 0.133, 0.9963], ["Si", 0.9611, 0.9039, 0.7713], ["O", 0.2412, 0.8892, 0.8408], ["O", 0.414, 0.3528, 0.5376], ["O", 0.2476, 0.0075, 0.6946], ["O", 0.7261, 0.6846, 0.8171], ["O", 0.9416, 0.1019, 0.549], ["O", 0.1431, 0.4684, 0.8145], ["O", 0.636, 0.1262, 0.4487], ["O", 0.153, 0.8726, 0.5793], ["O", 0.9793, 0.599, 0.9253], ["Si", 0.2455, 0.1699, 0.6053], ["O", 0.7128, 0.0957, 0.5722], ["O", 0.419, 0.8357, 0.6922], ["Si", 0.4035, 0.2324, 0.8369], ["O", 0.1145, 0.7483, 0.9634], ["Si", 0.9508, 0.406, 0.5951], ["O", 0.6789, 0.5706, 0.5414], ["O", 0.3814, 0.8209, 0.8979], ["O", 0.8613, 0.0058, 0.7682], ["O", 0.4851, 0.697, 0.7544], ["O", 0.4731, 0.9092, 0.8303], ["Si", 0.3608, 0.324, 0.9467], ["Si", 0.6925, 0.6522, 0.8645], ["O", 0.6405, 0.7915, 0.6983], ["O", 0.0846, 0.8858, 0.6574], ["O", 0.0898, 0.5887, 0.7459], ["O", 0.5561, 0.7825, 0.9586], ["Si", 0.0914, 0.6901, 0.917], ["O", 0.9581, 0.4614, 0.6975], ["O", 0.5183, 0.5879, 0.6852], ["Si", 0.4354, 0.6059, 0.7895], ["Si", 0.1044, 0.7979, 0.6185], ["Si", 0.603, 0.4236, 0.838], ["O", 0.9116, 0.2118, 0.8217], ["O", 0.7879, 0.5797, 0.7449], ["O", 0.2329, 0.4458, 0.5168]]}, "structure_after_r2scan": {"lattice_angstrom": [[11.106, 0.0, 0.0], [0.0, 11.106, 0.0], [0.0, 0.0, 32.278]], "sites_fractional": [["Si", 0.9735, 0.0091, 0.4313], ["Ge", 0.2152, 0.1931, 0.4239], ["Si", 0.028, 0.5086, 0.4307], ["Ge", 0.231, 0.7349, 0.4448], ["Si", 0.5358, 0.0196, 0.4325], ["Ge", 0.7299, 0.2429, 0.4305], ["Si", 0.4934, 0.5131, 0.4305], ["Ge", 0.7945, 0.7737, 0.4264], ["Si", 0.1218, 0.3636, 0.3881], ["Ge", 0.3851, 0.109, 0.3875], ["Si", 0.1597, 0.8287, 0.3814], ["Ge", 0.3696, 0.6392, 0.3878], ["Si", 0.6131, 0.3819, 0.3888], ["Ge", 0.8691, 0.134, 0.3854], ["Si", 0.6321, 0.8769, 0.3893], ["Ge", 0.8873, 0.6128, 0.3872], ["Si", 0.0004, 0.2505, 0.3434], ["Ge", 0.2474, 0.9923, 0.344], ["Si", 0.0021, 0.7448, 0.3431], ["Ge", 0.2488, 0.4979, 0.3457], ["Si", 0.4995, 0.2486, 0.3451], ["Ge", 0.7464, 0.0013, 0.3435], ["Si", 0.5054, 0.7525, 0.3453], ["Ge", 0.7457, 0.4983, 0.345], ["Si", 0.1223, 0.125, 0.3011], ["Ge", 0.3778, 0.375, 0.3011], ["Si", 0.1223, 0.625, 0.3011], ["Ge", 0.3778, 0.875, 0.3011], ["Si", 0.6223, 0.125, 0.3011], ["Ge", 0.8778, 0.375, 0.3011], ["Si", 0.6223, 0.625, 0.3011], ["Ge", 0.8778, 0.875, 0.3011], ["Si", 0.0027, 0.0, 0.2581], ["Ge", 0.2472, 0.25, 0.2581], ["Si", 0.0027, 0.5, 0.2581], ["Ge", 0.2472, 0.75, 0.2581], ["Si", 0.5027, 0.0, 0.2581], ["Ge", 0.7472, 0.25, 0.2581], ["Si", 0.5027, 0.5, 0.2581], ["Ge", 0.7472, 0.75, 0.2581], ["Si", 0.1223, 0.375, 0.215], ["Ge", 0.3778, 0.125, 0.215], ["Si", 0.1223, 0.875, 0.215], ["Ge", 0.3778, 0.625, 0.215], ["Si", 0.6223, 0.375, 0.215], ["Ge", 0.8778, 0.125, 0.215], ["Si", 0.6223, 0.875, 0.215], ["Ge", 0.8778, 0.625, 0.215], ["Si", 0.0027, 0.25, 0.172], ["Ge", 0.2472, 0.0, 0.172], ["Si", 0.0027, 0.75, 0.172], ["Ge", 0.2472, 0.5, 0.172], ["Si", 0.5027, 0.25, 0.172], ["Ge", 0.7472, 0.0, 0.172], ["Si", 0.5027, 0.75, 0.172], ["Ge", 0.7472, 0.5, 0.172], ["Si", 0.1223, 0.125, 0.129], ["Ge", 0.3778, 0.375, 0.129], ["Si", 0.1223, 0.625, 0.129], ["Ge", 0.3778, 0.875, 0.129], ["Si", 0.6223, 0.125, 0.129], ["Ge", 0.8778, 0.375, 0.129], ["Si", 0.6223, 0.625, 0.129], ["Ge", 0.8778, 0.875, 0.129], ["Si", 0.9996, 0.0052, 0.0873], ["Ge", 0.2481, 0.2451, 0.0853], ["Si", 0.0062, 0.4956, 0.0883], ["Ge", 0.238, 0.7607, 0.0835], ["Si", 0.4982, 0.0051, 0.0851], ["Ge", 0.7362, 0.2597, 0.0878], ["Si", 0.499, 0.5081, 0.0847], ["Ge", 0.751, 0.7466, 0.0845], ["Si", 0.1129, 0.3631, 0.0447], ["Ge", 0.3754, 0.1297, 0.0378], ["Si", 0.1073, 0.894, 0.038], ["Ge", 0.381, 0.6443, 0.0421], ["Si", 0.6155, 0.3809, 0.0407], ["Ge", 0.8738, 0.1351, 0.0504], ["Si", 0.6229, 0.88, 0.0438], ["Ge", 0.8974, 0.6236, 0.0441], ["Si", 0.968, 0.2599, 0.0021], ["Ge", 0.2469, 0.0012, 0.989], ["Si", 0.9937, 0.7619, 0.9958], ["Ge", 0.253, 0.4917, 0.0127], ["Si", 0.5249, 0.2323, 0.9979], ["Ge", 0.7381, 0.0271, 0.0061], ["Si", 0.4729, 0.8033, 0.0005], ["Ge", 0.779, 0.4802, 0.0051], ["O", 0.2335, 0.2503, 0.9429], ["O", 0.1945, 0.2797, 0.5727], ["Si", 0.569, 0.4663, 0.6635], ["Si", 0.6372, 0.6673, 0.4999], ["Si", 0.6982, 0.5605, 0.5877], ["O", 0.96, 0.7342, 0.6068], ["O", 0.8102, 0.8503, 0.656], ["Si", 0.5815, 0.0442, 0.5931], ["O", 0.8444, 0.3626, 0.7549], ["Si", 0.1662, 0.5393, 0.6236], ["Si", 0.4675, 0.7422, 0.9165], ["O", 0.1445, 0.3708, 0.7387], ["O", 0.9311, 0.0202, 0.4792], ["O", 0.9601, 0.453, 0.4709], ["Si", 0.8113, 0.658, 0.7833], ["O", 0.8691, 0.7688, 0.9674], ["O", 0.0466, 0.913, 0.7339], ["O", 0.3205, 0.1644, 0.873], ["O", 0.1087, 0.7093, 0.8103], ["Si", 0.0948, 0.8302, 0.8374], ["O", 0.7015, 0.0188, 0.7019], ["Si", 0.7913, 0.2771, 0.791], ["Si", 0.0127, 0.0968, 0.511], ["O", 0.1934, 0.5277, 0.9632], ["O", 0.2091, 0.0291, 0.934], ["O", 0.4801, 0.2536, 0.9492], ["Si", 0.2201, 0.4061, 0.7809], ["O", 0.8749, 0.3617, 0.9862], ["O", 0.2819, 0.4884, 0.5973], ["O", 0.516, 0.9706, 0.5569], ["O", 0.9485, 0.2959, 0.6279], ["O", 0.457, 0.1349, 0.8061], ["O", 0.0039, 0.9199, 0.8143], ["O", 0.5536, 0.722, 0.8775], ["O", 0.0935, 0.1975, 0.8762], ["O", 0.2906, 0.0549, 0.5805], ["O", 0.5913, 0.4977, 0.6146], ["O", 0.3146, 0.513, 0.769], ["O", 0.3637, 0.69, 0.8235], ["O", 0.4815, 0.3287, 0.8493], ["O", 0.5775, 0.5869, 0.4628], ["Si", 0.4796, 0.9994, 0.7904], ["O", 0.7997, 0.0191, 0.955], ["Si", 0.8285, 0.7935, 0.6102], ["O", 0.7226, 0.697, 0.6033], ["O", 0.5146, 0.1596, 0.6127], ["O", 0.179, 0.6838, 0.6249], ["Si", 0.2809, 0.5502, 0.9239], ["O", 0.9358, 0.0417, 0.8886], ["O", 0.0982, 0.1164, 0.6162], ["Si", 0.9785, 0.1571, 0.6406], ["O", 0.9207, 0.3606, 0.546], ["O", 0.2843, 0.2943, 0.8033], ["Si", 0.4925, 0.7246, 0.7023], ["O", 0.9323, 0.8697, 0.422], ["O", 0.9137, 0.5797, 0.8072], ["O", 0.7751, 0.7014, 0.894], ["O", 0.1909, 0.6216, 0.8934], ["Si", 0.4443, 0.2043, 0.6539], ["O", 0.8232, 0.8985, 0.5751], ["O", 0.9916, 0.1608, 0.9649], ["O", 0.3563, 0.8812, 0.9872], ["O", 0.3992, 0.6267, 0.9354], ["O", 0.3394, 0.4246, 0.9085], ["Si", 0.0889, 0.9798, 0.6921], ["O", 0.4021, 0.4252, 0.4557], ["O", 0.8643, 0.0778, 0.6269], ["O", 0.1401, 0.0325, 0.5189], ["Si", 0.3548, 0.8233, 0.8451], ["O", 0.3046, 0.2216, 0.6405], ["O", 0.3246, 0.8784, 0.5269], ["Si", 0.3686, 0.973, 0.7037], ["O", 0.5233, 0.5163, 0.8017], ["O", 0.4828, 0.9591, 0.4744], ["Si", 0.9221, 0.3347, 0.497], ["Si", 0.8348, 0.6552, 0.9361], ["O", 0.2767, 0.2319, 0.4736], ["Si", 0.4682, 0.8918, 0.5187], ["Si", 0.0541, 0.5858, 0.794], ["Si", 0.8087, 0.4607, 0.7194], ["O", 0.6981, 0.3536, 0.8179], ["O", 0.8144, 0.4818, 0.6003], ["O", 0.6104, 0.9497, 0.6305], ["Si", 0.6828, 0.9047, 0.6714], ["O", 0.7096, 0.1848, 0.7643], ["O", 0.4467, 0.0895, 0.6863], ["Si", 0.0768, 0.4764, 0.7114], ["O", 0.8694, 0.7804, 0.7658], ["Si", 0.3272, 0.3579, 0.4911], ["Si", 0.8302, 0.0432, 0.5797], ["Si", 0.9485, 0.178, 0.8668], ["Si", 0.7186, 0.0465, 0.7506], ["O", 0.1141, 0.0591, 0.4287], ["Si", 0.2731, 0.3956, 0.5589], ["O", 0.8606, 0.2334, 0.9039], ["O", 0.6162, 0.9757, 0.7758], ["O", 0.6964, 0.4387, 0.6879], ["O", 0.7932, 0.2884, 0.4791], ["O", 0.0249, 0.2306, 0.4911], ["Si", 0.2237, 0.9571, 0.5507], ["O", 0.0452, 0.798, 0.8831], ["O", 0.0121, 0.1065, 0.6869], ["O", 0.5369, 0.7633, 0.5164], ["O", 0.4944, 0.3376, 0.668], ["O", 0.6396, 0.5096, 0.8708], ["O", 0.1611, 0.494, 0.6711], ["O", 0.3885, 0.9698, 0.753], ["O", 0.0501, 0.4913, 0.5984], ["Si", 0.2073, 0.1535, 0.9057], ["O", 0.7527, 0.7365, 0.4795], ["O", 0.7469, 0.5591, 0.9581], ["O", 0.1255, 0.6071, 0.4437], ["Si", 0.889, 0.1089, 0.9315], ["O", 0.3647, 0.3904, 0.992], ["O", 0.6299, 0.1355, 0.9919], ["Si", 0.9446, 0.9039, 0.7691], ["O", 0.227, 0.8888, 0.8369], ["O", 0.3974, 0.3442, 0.5365], ["O", 0.231, 0.0073, 0.6942], ["O", 0.7058, 0.6833, 0.8164], ["O", 0.9325, 0.1042, 0.5521], ["O", 0.1221, 0.468, 0.812], ["O", 0.6275, 0.1261, 0.4464], ["O", 0.1379, 0.8674, 0.5762], ["O", 0.9643, 0.5994, 0.9218], ["Si", 0.2261, 0.1685, 0.6028], ["O", 0.7001, 0.0992, 0.5707], ["O", 0.3989, 0.8344, 0.6872], ["Si", 0.3833, 0.2307, 0.8336], ["O", 0.1008, 0.7481, 0.9609], ["Si", 0.9345, 0.4041, 0.5934], ["O", 0.6709, 0.5757, 0.5381], ["O", 0.3644, 0.8237, 0.8955], ["O", 0.8522, 0.012, 0.7641], ["O", 0.4628, 0.6946, 0.7503], ["O", 0.4592, 0.9078, 0.8277], ["Si", 0.3552, 0.3288, 0.9463], ["Si", 0.6721, 0.6507, 0.8639], ["O", 0.6196, 0.7936, 0.6959], ["O", 0.0729, 0.8856, 0.6544], ["O", 0.0695, 0.5893, 0.7436], ["O", 0.5445, 0.7874, 0.9562], ["Si", 0.0768, 0.6901, 0.9146], ["O", 0.9378, 0.4644, 0.6948], ["O", 0.4999, 0.5892, 0.6808], ["Si", 0.416, 0.6051, 0.7865], ["Si", 0.0897, 0.7953, 0.6161], ["Si", 0.5827, 0.4241, 0.8351], ["O", 0.8967, 0.2183, 0.8214], ["O", 0.7681, 0.583, 0.7432], ["O", 0.2206, 0.4414, 0.5136]]}, "definitions": "The barrier for holes is the channel's valence edge less the insulator's, and that for electrons is the insulator's conduction edge less the channel's. By our own rule, the glass's valence edge passes over one filled level for every 20 anions, which in oxides usually puts it 0.2 to 0.7 eV under the highest, and with nitrogen can put it further. Its conduction edge passes over up to as many empty levels that are spread over fewer than ten atoms.", "run_times": ["r²SCAN and HSE06 on the channel's crystal in our DFT code (8 atoms): 40 s on 16 vCPUs (AMD EPYC).", "melt, quench and vibrations of the glass with PET-MAD, 6 runs (117 atoms): 2,438 to 2,602 s each on 4 vCPUs (AMD EPYC).", "r²SCAN relaxation of the glass in our DFT code, 6 runs (117 atoms): 114 to 294 s each on 16 vCPUs (AMD EPYC, Intel Xeon).", "levels of the glass in our DFT code, once with HSE06 and twice with dielectric-dependent PBE0, 6 runs (117 atoms): 205 to 374 s each on 16 vCPUs (AMD EPYC, Intel Xeon).", "melt and quench of the insulator on the channel with PET-MAD, 10 runs (239 atoms): 703 to 1,711 s each on 16 vCPUs (AMD EPYC, Intel Xeon).", "r²SCAN relaxation of the stack in our DFT code, 10 runs (239 atoms): 153 to 458 s each on 16 vCPUs (AMD EPYC, Intel Xeon)."]}